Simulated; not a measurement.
{"formula": "Sc3Ge2S", "space_group": "Immm", "property": "orbital make-up of the electronic states", "method": {"name": "r²SCAN, with Löwdin's projections of the states", "program": "our DFT code", "known_error": "In our tests on 61 crystals, our DFT code and VASP agreed within 0.05 eV on a centre and 1 point on a share nine times in ten, but another choice of orbitals often changes a share by 10 to 60% of itself, and typically moves a centre by 0.1 eV, or by 0.3 for an early metal's d and 0.7 for a metal's p."}, "notes": ["Our DFT code projects the states on free atoms' orbitals, made orthogonal by Löwdin's method, and our own script averages over energy, so counts and shares are approximate.", "A shell's centre is the mean energy of the middle 80% of its filled states, over all its element's atoms, and its marks are the means around their 10% and 90% points. Its count includes its share of the bonds, so a formally empty shell has one too.", "Energies are from the Fermi level, and states are counted down to −17 eV. A shell may have gaps between its marks, so its centre is a mean and needn't be a level. Weight in a distant band can pull a mark far out, and the centre too.", "Densities of states are of both spins, and are converged to about 5%, except beside narrow peaks and in dips. Those at the Fermi level are averaged over about 0.1 eV, so beside a steep edge they take in its tail.", "The rest of the states lies in shells that aren't named, such as most elements' outer s, or in no orbital, as between the atoms. Most metals' empty p shells aren't projected on, so their neighbours' counts and shares take in part of that weight.", "The d shell of Sc is wide enough to take in part of the neighbours' states, so its weight in the filled states and at the Fermi level can be too high."], "values": {"filled_shells": {"Sc 3d": {"electrons_per_atom": 1.8, "centre_eV": -2.01, "lower_mark_eV": -6.5, "upper_mark_eV": -0.3}, "Ge 4s": {"electrons_per_atom": 1.5, "centre_eV": -8.01, "lower_mark_eV": -8.9, "upper_mark_eV": -6.3}, "Ge 4p": {"electrons_per_atom": 3.2, "centre_eV": -1.59, "lower_mark_eV": -3.5, "upper_mark_eV": -0.4}, "S 3p": {"electrons_per_atom": 4.8, "centre_eV": -4.4, "lower_mark_eV": -5.1, "upper_mark_eV": -2.8}}, "states_at_the_fermi_level_per_eV_per_atom": 0.42, "mean_states_per_eV_per_atom_in_ranges_from_the_fermi_level": {"−1.5 to 0 eV": 0.71, "−0.3 to 0 eV": 0.52, "0 to 0.3 eV": 0.32, "0 to 1.5 eV": 0.28}, "shares_at_the_fermi_level_percent": {"Sc 3d": 51, "Ge 4p": 43, "S 3p": 2, "the rest": 3}, "states_at_the_fermi_level_per_eV_per_atom_of_its_element": {"Sc 3d": 0.43, "Ge 4s": 0.005, "Ge 4p": 0.54, "S 3p": 0.058}}, "structure": {"cell": {"a": 3.659, "b": 5.446, "c": 11.955}, "sites": [["Sc", "2a", 0, 0, 0], ["Sc", "4i", 0, 0, 0.3397], ["Ge", "4j", 0.5, 0, 0.1677], ["S", "2d", 0.5, 0, 0.5]], "relaxed_in": "r²SCAN", "starting_structure": "a calculated one from the Alexandria database"}, "ground_state": {"method": "r²SCAN", "program": "our DFT code", "energy_above_hull_meV_per_atom": 81, "magnetic_order": "none"}, "notes_on_the_results": {"notes": ["Within 1.5 eV of the Fermi level the density of states, per eV and atom and averaged over about 0.1 eV, is highest (0.89) at −1.20 eV. It stays above half of that from −1.63 to −0.03 eV, which reaches beyond those 1.5 eV. Within 1.5 eV of the Fermi level it is lowest (0.16) at +0.65 eV."]}, "run_times": {"this_property": ["Our DFT code, r²SCAN single point with density of states (6 atoms, 10×10×10 k-mesh, 19×19×19 k-mesh for the density of states): 27 s on 16 vCPUs (AMD EPYC)."]}}